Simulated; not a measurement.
{"formula": "RbUSeS", "space_group": "R3m", "property": "relaxed structure and formation energy", "method": {"name": "r²SCAN+rVV10", "program": "dft", "known_error": "On compounds of Pa to Cm in our tests, with or without rVV10, it missed over 50 measured formation enthalpies by 0.07 to 0.08 eV per atom and 147 volumes by 2.2% on average. Its competing phases and elements may have used any of our builds. Put on one zero, their energies agreed within 0.13 meV per atom in nine of ten, but about one magnetic run in fifty ended in another state."}, "notes": ["A learned potential took the relaxation's first steps, and DFT finished it. No distortion of lower symmetry was looked for, except any that an order of spins or orbitals brings, so the crystal may be unstable against one.", "The values with spin–orbit coupling rest on a further run, with no atom moved and the spins started along c. All the others leave it out. With Pa to Cm we haven't tested the coupling's effect on the formation energy against measurement, and it can differ much between functionals and between programs.", "The hull is built from a list of measured and predicted phases of these elements, in the same method. Most of those were relaxed by a learned potential and then loosely by DFT, which in a few left the potential's cell as it was.", "In our tests the cohesive energies of Th to Cm missed by up to 1 eV per atom.", "The formation energy is relative to bcc Rb, α-U, trigonal Se and orthorhombic S₈.", "Our list of phases has no other structure of this formula, so none was compared.", "A partly filled 5f shell has several states in r²SCAN, and a calculation can end in one that is up to 0.1 eV per atom above the lowest, with another gap and another ranking of the magnetic orders.", "The moments on uranium are the spins alone, without the orbital moment, which opposes the spin and is usually as large or larger. The real moments on uranium, and their order, may be quite different, or they may vanish.", "Uranium has no stable isotope, so this crystal is radioactive.", "r²SCAN+rVV10 can give a metal moments that are too large, or that the real one lacks, and can choose the wrong order."], "caution": "Some of these results are doubtful; see the notes after them.", "values": {"formation_energy_eV_per_atom": -1.659, "energy_above_hull_meV_per_atom": 25, "cohesive_energy_eV_per_atom": 4.81, "band_gap_eV": 0.0, "states_at_fermi_level_per_eV_per_atom": 0.1, "unenhanced_sommerfeld_coefficient_mJ_per_K2_per_mol_of_atoms": 0.24, "density_g_per_cm3": 6.01, "volume_Å3_per_atom": 30.01, "magnetic_order": "ferromagnetic", "kind_of_order_is_decided_in_this_method": false, "net_moment_μB_per_formula_unit": 3.0, "formation_energy_with_spin_orbit_eV_per_atom": -1.637, "band_gap_with_spin_orbit_eV": 0.0, "states_at_fermi_level_with_spin_orbit_per_eV_per_atom": 0.13, "dimensions_of_bonding": 3, "is_polar": true, "nearest_neighbours_Å": {"U–S": 2.84, "U–Se": 2.95, "Rb–S": 3.32}, "neighbours": {"Rb": "3 S at 3.32 Å and 3 Se at 3.44 Å [RbS₃Se₃ trigonal prism]", "U": "3 S at 2.84 Å and 3 Se at 2.95 Å [US₃Se₃ octahedron, angles 88 to 94°]", "Se": "3 U at 2.95 Å and 3 Rb at 3.44 Å", "S": "3 U at 2.84 Å and 3 Rb at 3.32 Å"}, "lowest_mixture_of_other_formulas": [{"formula": "RbUS2", "space_group": "R-3m", "share_of_atoms": 0.5, "formation_energy_eV_per_atom": -1.752, "structure_is_from": "Alexandria"}, {"formula": "RbUSe2", "space_group": "R-3m", "share_of_atoms": 0.5, "formation_energy_eV_per_atom": -1.616, "structure_is_from": "Alexandria"}], "energy_above_that_mixture_meV_per_atom": 25}, "structure": {"cell": {"a": 4.173, "c": 23.883}, "sites": [["Rb", "3a", 0, 0, 0], ["U", "3a", 0, 0, 0.1742], ["Se", "3a", 0, 0, 0.7697], ["S", "3a", 0, 0, 0.5708]], "relaxed_in": "r²SCAN+rVV10", "before_relaxation": {"source": "a calculated one from the Alexandria database", "space_group": "R3m", "cell": {"a": 4.124, "c": 24.167}, "sites": [["Rb", "3a", 0, 0, 0], ["U", "3a", 0, 0, 0.1754], ["Se", "3a", 0, 0, 0.7721], ["S", "3a", 0, 0, 0.5697]]}}, "notes_on_the_results": {"notes": ["The states at the Fermi level are averaged over about 0.1 eV. Its bands overlap so little that this average may be what gives it most of them, so they and the Sommerfeld coefficient are only rough.", "Through its 3 Se and 3 S, U shares edges with 6 U. That count leaves out Rb.", "The magnetic order is undecided, since the lowest states are too close to rank with confidence.", "Any gap is under 0.05 eV, as the valence and conduction bands touch or nearly do. r²SCAN puts the filled 5f levels of uranium too high and the empty ones too low, which can close a gap, and then makes its magnetic order unreliable.", "With spin–orbit coupling it has no gap, as the valence and conduction bands, of both spins together, touch. Without it there is none, as they overlap by at least 0.02 eV.", "Its bands, in r²SCAN+rVV10, touch or overlap only slightly, and that functional can close a real gap."]}, "run_times": {"relaxation_and_ground_state": ["The learned potential PET-OMat, first guess at the structure, which DFT may not use (4 atoms): 14 s on 4 vCPUs (Intel Xeon).", "r²SCAN+rVV10 single point, 6 runs (spin-polarised): from 60 s (4 atoms, 432 k-points, light settings) to 1.9 min (8 atoms, 169 k-points, light settings) on 4 vCPUs (Intel Xeon), summing to 7.6 min.", "r²SCAN+rVV10 single point, 5 runs (spin-polarised): from 42 s (8 atoms, 196 k-points, light settings) to 5.6 min (16 atoms, 256 k-points, light settings) on 16 vCPUs (Intel Xeon), summing to 15 min.", "r²SCAN+rVV10 single point (16 atoms, 512 k-points, spin-polarised): 42 min on 32 vCPUs (Intel Xeon).", "r²SCAN+rVV10 relaxation, 4 runs (spin-polarised): from 1.7 min (4 atoms, 392 k-points, 6 steps) to 52 min (16 atoms, 512 k-points, 6 steps) on 16 vCPUs, summing to 66 min.", "r²SCAN+rVV10 single point (4 atoms, 338 k-points, light settings): 10 s on 4 vCPUs (Intel Xeon).", "r²SCAN+rVV10 single point, with its SCF unconverged (16 atoms, 512 k-points, spin-polarised): 36 min on 16 vCPUs (Intel Xeon).", "r²SCAN+rVV10 single point with band energies, 4 runs (4 atoms, 2,048 k-points, spin-polarised): from 44 s (bands at 9 k-points) to 2.4 min (bands at 665 k-points) on 16 vCPUs (Intel Xeon), summing to 6.7 min.", "r²SCAN+rVV10 single point with density of states (4 atoms, 1,372 k-points, spin-polarised): 52 s on 16 vCPUs (Intel Xeon).", "r²SCAN+rVV10+SOC single point with density of states (4 atoms, 1,372 k-points): 3.3 min on 16 vCPUs (Intel Xeon).", "r²SCAN+rVV10+SOC single point with band energies (4 atoms, 1,372 k-points, bands at 18 k-points): 4.5 min on 16 vCPUs (Intel Xeon).", "Together these used 58 vCPU-hours."]}}